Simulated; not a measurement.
{"formula": "Ca4(CN2)N2", "space_group": "Pnma", "property": "point defect", "of": {"defect": "Y on Ca's site", "site": ["Ca", "4c", 0.1403, 0.25, 0.7605]}, "method": {"name": "HSE06 supercell at one k-point, with the atoms held where r²SCAN left them after a search in PBEsol, and corrected for its size", "program": "VASP 6.6.1, with our DFT code for the band gap and the permittivities, and pydefect 0.10.1 for the correction"}, "notes": ["This Y has its usual valence at a charge of +1, so at −1 the last electrons may be trapped on the host's atoms beside it. Only the nearest neighbours are listed, so longer bonds may be left out.", "The remaining notes are on the crystal's structure and ground state.", "The gap in r²SCAN is typically 20 to 30% too narrow, by our tests."], "caution": "Some of these results are doubtful; see the notes after them.", "structure": {"cell": {"a": 11.414, "b": 3.555, "c": 13.841}, "sites": [["Ca", "4c", 0.1133, 0.25, 0.1718], ["Ca", "4c", 0.1403, 0.25, 0.7605], ["Ca", "4c", 0.3764, 0.25, 0.8845], ["Ca", "4c", 0.3797, 0.25, 0.46], ["C", "4c", 0.3603, 0.25, 0.0873], ["N", "4c", 0.2332, 0.25, 0.3154], ["N", "4c", 0.2672, 0.25, 0.0423], ["N", "4c", 0.4543, 0.25, 0.1318], ["N", "4c", 0.5003, 0.25, 0.6167]], "relaxed_in": "r²SCAN", "starting_structure": "a calculated one from the Materials Project"}, "values": {"host_band_gap_eV": 2.79, "stable_charges": null, "transition_levels": [{"charges": "+1/-1", "above_valence_band_eV": null, "below_conduction_band_eV": null}]}, "ground_state": {"method": "r²SCAN", "program": "our DFT code", "energy_above_hull_meV_per_atom": 0, "magnetic_order": "none"}, "notes_on_the_results": {"notes": ["Charges from +1 to −1 were calculated, in a supercell of 108 atoms whose images lie 10.7 Å apart. There, at one mean-value k-point, away from Γ, VASP relaxed 13 defect structures with PBEsol, and then, with r²SCAN, the best at each charge that the defect held. A relaxation stops, often at its first step in the second functional, once it is predicted to gain under 4 meV more in the first or 8 meV in the second, and that gain is counted. One that runs out of steps may have up to 50 meV left. The size correction (after Kumagai and Oba) uses a static permittivity of 14.1 to 16.0 by axis. Of three sites it is on the one that is lowest at a charge of +1, by 0.03 and 0.48 eV in PBEsol. Its other charges were started only there, and on another site its levels may differ. Of the four sites that Ca has, only three were calculated.", "VASP then ran HSE06 on two of the defect's structures and on the perfect cell, with the atoms held. Those are the states that were stable in r²SCAN or might become so, and the hybrid hasn't tested any other charge. The valence-band top is the perfect cell's highest level, moved by r²SCAN's step from its k-point to the true top, and the gap of 2.8 eV is HSE06's by our DFT code.", "The study in r²SCAN has these doubts. At a charge of −1, but for the move of the conduction-band bottom to HSE06's, electrons are bound hardly more deeply than in the perfect crystal, if at all, and may lie on the host. So that charge isn't counted. Whether a charge more negative than 0 is stable isn't known, since that turns on an energy that this method can't give. The hybrid ran only on its structures, so a level beside a charge of −1 isn't settled here either.", "As the Fermi level rises through the gap, the defect's charge seems to go from +1 to −1. (+1/−1) isn't settled: at a charge of 0, the search for a trapped electron found only one that has at most a quarter of its orbital on any one atom, and whose depth this method can't give. Such a carrier can still be a small polaron that one atom shares with its neighbours. By r²SCAN or r²SCAN+rVV10, with the self-interaction taken out, most that we examined had over two thirds of their orbital on seven atoms. Whatever that state's energy, the charges +1 and −1 cross 2.44 eV above the valence-band top and 0.35 eV below the conduction-band bottom, so the donor level is at least that deep. The charge of −1 may not be stable at all, since the state at a charge of 0 may lie lower.", "Counting from the valence-band top, the study from r²SCAN's energies, in the same gap, has (+1/−1) unsettled at 2.36 eV. Not all of that study's levels are settled.", "At a charge of +1, it has 5 N at 2.18 to 2.70 Å, where Ca had 5 N at 2.33 to 2.74 Å. At a charge of −1, it has 5 N at 2.30 to 2.80 Å and 1 C at 2.50 Å, where Ca had 5 N at 2.33 to 2.74 Å.", "HSE06 often makes so wide a gap too narrow, by a few tenths of an eV or, in the widest, by over 2 eV, so levels may lie further from one edge or both than is given, and one just inside the true gap may be missed."], "on_the_method": {"known_error": "Twenty donors' levels were 0.13 eV from measured ones on average, but the eight deeper than 0.1 eV were 0.3 off and the worst 1.2."}}, "run_times": {"this_property": ["Our DFT code, r²SCAN single point (36 atoms, 20 k-points): 26 s on 4 vCPUs (Intel Xeon Platinum 8259CL).", "Our DFT code, HSE06 single point with band energies (36 atoms, 24 k-points, bands at 1 k-point): 2.7 min on 32 vCPUs (Intel Xeon).", "Our DFT code, r²SCAN single point with band energies (36 atoms, 48 k-points, bands at 4 k-points): 22 s on 4 vCPUs (AMD EPYC 9R45).", "Our DFT code, r²SCAN DFPT Γ-point phonons, permittivity and Born charges with their ground state (36 atoms, 28 k-points, further k-points of its own for the field's response): 89 s on 16 vCPUs (AMD EPYC).", "pydefect, finite-size charge corrections, 20 runs: 2 to 9 s each on 4 vCPUs, summing to 61 s.", "Its runs, timed or not, include those on the perfect crystal, and the semilocal search for the defect's structures."]}}